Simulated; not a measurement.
{"formula": "LaNiAl3", "space_group": "Pnma", "property": "electric field gradients and quadrupole couplings", "method": {"name": "r²SCAN", "program": "our DFT code", "known_error": "In our tests on 74 crystals, 83 quadrupole couplings of various elements lay typically 10% from the measured ones, and within 25% four times in five, though small ones can be far off."}, "notes": ["The gradients are for atoms at rest. Vzz is the tensor's principal value of largest size. A coupling is the size of eQVzz/h, for the isotope's tabulated quadrupole moment Q (Stone, IAEA, INDC(NDS)-0833, 2021). A site's number counts its element's sites in the structure's order.", "The gradient at Ni is less sure than the known error says. In our repeats of gradients over 0.3 × 10²¹ V/m² that passed our other checks, our DFT code's and VASP's sizes differed by over a quarter at 17 of 48 sites of Ni and 12 of 44 of Ir, against 4% of all others."], "caution": "Some of these results are doubtful; see the notes after them.", "structure": {"cell": {"a": 8.264, "b": 4.14, "c": 10.938}, "sites": [["La", "4c", 0.1799, 0.25, 0.0093], ["Ni", "4c", 0.1025, 0.25, 0.3561], ["Al", "4c", 0.0526, 0.25, 0.5816], ["Al", "4c", 0.3609, 0.25, 0.7274], ["Al", "4c", 0.3782, 0.25, 0.2766]], "relaxed_in": "r²SCAN", "starting_structure": "a calculated one from the Alexandria database"}, "values": {"sites": {"La": {"Vzz_1e21_V_per_m2": 11.5, "asymmetry": 0.5, "isotope": "139La", "quadrupole_coupling_size_MHz": 57.1, "highest_NQR_line_MHz": 11.9}, "Ni": {"Vzz_1e21_V_per_m2": 2.18, "asymmetry": 0.12, "isotope": "61Ni", "quadrupole_coupling_size_MHz": 8.54, "highest_NQR_line_MHz": 4.28}, "Al1": {"Vzz_1e21_V_per_m2": 1.98, "asymmetry": 0.64, "Vzz_axis": "at 52° to its shortest bond (to Ni)", "isotope": "27Al", "quadrupole_coupling_size_MHz": 7.01, "highest_NQR_line_MHz": 1.97}, "Al2": {"Vzz_1e21_V_per_m2": 2.18, "asymmetry": 0.45, "Vzz_axis": "along a", "isotope": "27Al", "quadrupole_coupling_size_MHz": 7.74, "highest_NQR_line_MHz": 2.24}, "Al3": {"Vzz_1e21_V_per_m2": -3.44, "asymmetry": 0.71, "Vzz_axis": "towards a neighbouring Ni", "isotope": "27Al", "quadrupole_coupling_size_MHz": 12.2, "highest_NQR_line_MHz": 3.38}}}, "ground_state": {"method": "r²SCAN", "program": "our DFT code", "energy_above_hull_meV_per_atom": 37, "magnetic_order": "none"}, "notes_on_the_results": {"notes": ["By Löwdin's projections, Al1's p orbital along the axis of Vzz holds 0.68 electrons, and the two across it 0.78 each on average; Al2's p orbital along the axis of Vzz holds 0.67 electrons, and the two across it 0.80 each on average; Al3's p orbital along the axis of Vzz holds 0.85 electrons, and the two across it 0.68 each on average. These counts move charge from anions to cations, so they compare only between sites with like neighbours, and to about 0.03 electron. In our tests an imbalance of under 0.2 electron followed the gradient poorly.", "At La and Ni, a coarser mesh of k-points may change the gradient by up to a quarter, or by 0.04 × 10²¹ V/m² where it is small."]}, "run_times": {"this_property": ["Our DFT code, r²SCAN single point with electric field gradients, 2 runs (20 atoms): 17 s (240 k-points) and 23 s (520 k-points) on 16 vCPUs (AMD EPYC).", "Our DFT code, r²SCAN single point (20 atoms, 240 k-points): 18 s on 16 vCPUs (AMD EPYC).", "Together these used 15 vCPU-minutes."]}}